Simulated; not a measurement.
{"formula": "TlMoBr6", "space_group": "P-1", "property": "effective masses", "method": {"name": "r²SCAN+U+rVV10 without spin–orbit coupling or phonons, as the bare bands' conductivity masses, averaged over each edge's carriers at 300 K", "program": "The DFT code and BoltzTraP2 26.3.1"}, "notes": ["A carrier's mass is the harmonic mean over directions.", "The distance to the next band is the least at one k-point, among the states within 0.1 eV of the edge.", "Spin–orbit coupling on its heavy atoms can change the masses markedly.", "The moments are held in their order, which a real crystal may have lost at 300 K. Another order, even of nearly the same energy, can halve or double a heavy mass.", "These masses can depend strongly on the U, and with the same U two codes differed by a quarter in one of our tests. Real carriers in such a crystal may hop as small polarons, which are left out.", "The remaining notes are on the crystal's structure and ground state.", "r²SCAN+U+rVV10 can choose the wrong magnetic order, or give one to a crystal that really has none."], "caution": "Some of these results are doubtful; see the notes after them.", "values": {"electron_mass_mₑ": 1.0, "electron_masses_by_direction_mₑ": {"at 28° from [1−10]": 0.77, "at 18° from [110]": 1.2, "at 5° from [10−1]": 1.2}, "electron_density_of_states_mass_mₑ": 0.89, "effective_density_of_conduction_states_at_300_K_per_cm3": 2.1e+19, "distance_to_the_next_conduction_band_of_its_spin_eV": 0.15, "hole_mass_mₑ": 4.7, "hole_masses_by_direction_mₑ": {"at 20° from b": 3.2, "at 4° from c": 5.4, "at 17° from the normal to the bc plane": 7.3}, "hole_density_of_states_mass_mₑ": 5.4, "effective_density_of_valence_states_at_300_K_per_cm3": 3.2e+20, "distance_to_the_next_valence_band_of_its_spin_eV": 0.0}, "structure": {"cell": {"a": 6.836, "b": 7.083, "c": 10.045, "alpha": 79.24, "beta": 85.15, "gamma": 78.75}, "sites": [["Tl", "2i", 0.0097, 0.3414, 0.2711], ["Mo", "1a", 0, 0, 0], ["Mo", "1h", 0.5, 0.5, 0.5], ["Br", "2i", 0.1666, 0.7415, 0.4534], ["Br", "2i", 0.1703, 0.6374, 0.0938], ["Br", "2i", 0.1997, 0.9395, 0.7755], ["Br", "2i", 0.2863, 0.1198, 0.094], ["Br", "2i", 0.3508, 0.2274, 0.4224], ["Br", "2i", 0.3552, 0.3984, 0.7463]], "relaxed_in": "r²SCAN+U+rVV10 (U = 2.7 eV on Mo)", "starting_structure": "a calculated one from the Alexandria database"}, "ground_state": {"method": "r²SCAN+U+rVV10", "program": "dft", "energy_above_hull_meV_per_atom": 53, "magnetic_order": "antiferromagnetic"}, "notes_on_the_results": {"notes": ["The magnetic cell is twice as large as the crystal's primitive cell. That folds the bands, so the next band can be the same one, brought from another wavevector.", "The remaining notes are on the crystal's structure and ground state.", "The crystal's relaxation began in space group C2/c with 16 atoms in the primitive cell, and didn't keep that symmetry.", "The gap in r²SCAN+U+rVV10 may be too narrow, but a U on Mo or W can also open a gap in a crystal that is really a metal."], "on_the_method": {"known_error": "We have no test on magnets or on bands as narrow as its holes', whose masses depend strongly on the functional and the U, and whose real carriers often hop as small polarons."}}, "run_times": {"this_property": ["r²SCAN+U+rVV10 single point with band energies, 7 runs (32 atoms, 48 k-points, spin-polarised): from 75 s (bands at 36 k-points) to 6.5 min (bands at 160 k-points) on 16 vCPUs (Intel Xeon), summing to 30 min.", "BoltzTraP2, band interpolation and Boltzmann transport (32 atoms, 26 bands, 525 irreducible k-points): 7 s on 4 vCPUs (AMD EPYC).", "Together these used 8.1 vCPU-hours."]}}